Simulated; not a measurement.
{"formula": "Gd4SiS3", "space_group": "I4/mmm", "property": "band gap", "method": {"name": "HSE06, without phonons or spin–orbit coupling", "program": "dft", "known_error": "In our tests HSE06 left no gap in two magnets that are measured to have one of about 1 eV or more."}, "notes": ["The calculation keeps the crystal's symmetry, so it could miss a gap that needs orbitals or charges to order, or atoms to pair.", "The remaining notes are on the crystal's structure and ground state.", "r²SCAN can choose the wrong magnetic order in a metal."], "caution": "The crystal's structure or ground state is in some doubt; see the notes after the results.", "values": {"band_gap_eV": 0.0}, "structure": {"cell": {"a": 5.673, "c": 11.387}, "sites": [["Gd", "4c", 0, 0.5, 0], ["Gd", "4e", 0, 0, 0.2484], ["Si", "2a", 0, 0, 0], ["S", "2b", 0, 0, 0.5], ["S", "4d", 0, 0.5, 0.25]], "relaxed_in": "r²SCAN", "starting_structure": "a calculated one, made by putting other elements into a structure from the Materials Project or the Crystallography Open Database and relaxing it with the learned potential PET-OMat"}, "ground_state": {"method": "r²SCAN", "program": "dft", "energy_above_hull_meV_per_atom": 0, "band_gap_eV": 0.0, "magnetic_order": "antiferromagnetic"}, "notes_on_the_results": {"notes": ["The remaining notes are on the crystal's structure and ground state.", "In its magnetic order, a distortion strains the crystal by up to 0.4%, which is averaged out in the structure that is given."]}, "run_times": {"this_property": ["HSE06 single point with band energies (16 atoms, 40 k-points, bands at 9 k-points, spin-polarised): 86 s on 16 vCPUs (AMD EPYC 9R45).", "HSE06 single point with band energies (16 atoms, 40 k-points, bands at 9 k-points, spin-polarised): 2.3 min on 32 vCPUs (Intel Xeon).", "PBEsol+U single point, 2 runs (16 atoms, 8 k-points, spin-polarised): 11 to 17 s each on 4 vCPUs (Intel Xeon).", "PBEsol+U search for the lowest filling of the orbitals (16 atoms, 8 k-points, spin-polarised, light settings): 73 s on 4 vCPUs (Intel Xeon 6975P-C).", "Together these used 1.7 vCPU-hours."]}}